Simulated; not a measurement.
{"formula": "Co2Ni5Ir2", "space_group": "P-1", "property": "orbital make-up of the electronic states", "method": {"name": "r²SCAN, with Löwdin's projections of the states", "program": "our DFT code", "known_error": "In our tests on 61 crystals, our DFT code and VASP agreed within 0.05 eV on a centre and 1 point on a share nine times in ten, but another choice of orbitals often changes a share by 10 to 60% of itself, and typically moves a centre by 0.1 eV, or by 0.3 for an early metal's d and 0.7 for a metal's p."}, "notes": ["Our DFT code projects the states on free atoms' orbitals, made orthogonal by Löwdin's method, and our own script averages over energy, so counts and shares are approximate.", "A shell's centre is the mean energy of the middle 80% of its filled states, over all its element's atoms, and its marks are the means around their 10% and 90% points. Its count includes its share of the bonds, so a formally empty shell has one too.", "Energies are from the Fermi level, and states are counted down to −12 eV. A shell may have gaps between its marks, so its centre is a mean and needn't be a level. Weight in a distant band can pull a mark far out, and the centre too.", "Densities of states are of both spins, and are converged to about 5%, except beside narrow peaks and in dips. Those at the Fermi level are averaged over about 0.1 eV, so beside a steep edge they take in its tail.", "The rest of the states lies in shells that aren't named, such as most elements' outer s, or in no orbital, as between the atoms. Most metals' empty p shells aren't projected on, so their neighbours' counts and shares take in part of that weight.", "These states are calculated without spin–orbit coupling, which would split Ir 5d.", "The remaining notes are on the crystal's structure and ground state.", "r²SCAN puts the magnetic metals Cr, Fe and Co too low in energy beside many of their compounds, so one that has been made can seem unstable, most of all where that element is among its competing phases.", "r²SCAN can give a metal moments that are too large, or that the real one lacks, and can choose the wrong order."], "values": {"filled_shells": {"Co 3d": {"electrons_per_atom": 7.7, "centre_eV": -2.8, "lower_mark_eV": -5.1, "upper_mark_eV": -0.7}, "Ni 3d": {"electrons_per_atom": 8.8, "centre_eV": -2.28, "lower_mark_eV": -4.4, "upper_mark_eV": -0.7}, "Ir 5d": {"electrons_per_atom": 8.0, "centre_eV": -3.71, "lower_mark_eV": -6.1, "upper_mark_eV": -0.7}}, "states_at_the_fermi_level_per_eV_per_atom": 1.02, "mean_states_per_eV_per_atom_in_ranges_from_the_fermi_level": {"−1.5 to 0 eV": 1.55, "−0.3 to 0 eV": 1.13, "0 to 0.3 eV": 0.94, "0 to 1.5 eV": 0.84}, "shares_at_the_fermi_level_percent": {"Ni 3d": 54, "Co 3d": 21, "Ir 5d": 18, "the rest": 7}, "states_at_the_fermi_level_per_eV_per_atom_of_its_element": {"Co 3d": 0.97, "Ni 3d": 0.98, "Ir 5d": 0.85}}, "structure": {"cell": {"a": 4.387, "b": 4.425, "c": 5.664, "alpha": 82.62, "beta": 74.99, "gamma": 80.03}, "sites": [["Co", "2i", 0.3368, 0.6651, 0.6723], ["Ni", "1a", 0, 0, 0], ["Ni", "2i", 0.2251, 0.4492, 0.1028], ["Ni", "2i", 0.4467, 0.8898, 0.2137], ["Ir", "2i", 0.117, 0.2211, 0.5583]], "relaxed_in": "r²SCAN", "starting_structure": "a calculated one from the Alexandria database"}, "ground_state": {"method": "r²SCAN", "program": "our DFT code", "energy_above_hull_meV_per_atom": 43, "magnetic_order": "ferromagnetic"}, "notes_on_the_results": {"notes": ["Within 1.5 eV of the Fermi level the density of states, per eV and atom and averaged over about 0.1 eV, is highest (2.36) at −1.45 eV. Within 1.5 eV of the Fermi level it is lowest (0.37) at the upper end of that range."]}, "run_times": {"this_property": ["Our DFT code, r²SCAN single point with density of states (9 atoms, 504 k-points, 2,880-point k-mesh for the density of states, spin-polarised): 3.4 min on 16 vCPUs (AMD EPYC)."]}}